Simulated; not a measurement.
{"formula": "C15H16ClCuN3O2", "space_group": "P-1", "property": "orbital make-up of the electronic states", "method": {"name": "r²SCAN+rVV10, with Löwdin's projections of the states", "program": "our DFT code", "known_error": "In our tests on 61 crystals, our DFT code and VASP agreed within 0.05 eV on a centre and 1 point on a share nine times in ten, but another choice of orbitals often changes a share by 10 to 60% of itself, and typically moves a centre by 0.1 eV, or by 0.3 for an early metal's d and 0.7 for a metal's p."}, "notes": ["Our DFT code projects the states on free atoms' orbitals, made orthogonal by Löwdin's method, and our own script averages over energy, so counts and shares are approximate.", "A shell's centre is the mean energy of the middle 80% of its filled states, over all its element's atoms, and its marks are the means around their 10% and 90% points. Its count includes its share of the bonds, so a formally empty shell has one too.", "What a shell has below the lowest energy that is counted, as in the 2s bands of N, O and F, is left out, so its count can be short.", "Energies are from the valence-band top, and states are counted down to −12 eV. A shell may have gaps between its marks, so its centre is a mean and needn't be a level. Weight in a distant band can pull a mark far out, and the centre too.", "The shares of the highest filled and the lowest empty state are means over any states that are degenerate with them. Those within 0.3 eV can differ, since a flatter band nearby can outweigh that state.", "The rest of the states lies in shells that aren't named, such as most elements' outer s, or in no orbital, as between the atoms. Most metals' empty p shells aren't projected on, so their neighbours' counts and shares take in part of that weight.", "The remaining notes are on the crystal's structure and ground state.", "r²SCAN binds monovalent Cu in oxides too weakly against divalent Cu and the metal, by about 0.1 eV for each Cu atom in our test against measurement. So it makes Cu₂O unstable against CuO and Cu, though the real one is stable. r²SCAN binds monovalent Cu in halides too weakly against divalent Cu and the metal, by 0.3 to 0.5 eV for each Cu atom in our tests against measurement. So it makes the real CuCl, CuBr and CuI unstable, and halides with less Cu too stable.", "Without a U, the gap in r²SCAN+rVV10 of a compound with moments on an open d shell can be several times too narrow.", "r²SCAN+rVV10 can choose the wrong magnetic order, or give one to a crystal that really has none."], "caution": "The crystal's structure or ground state is in some doubt; see the notes after the results.", "structure": {"cell": {"a": 7.043, "b": 9.269, "c": 11.142, "alpha": 85, "beta": 86.08, "gamma": 81.57}, "sites": [["N", "2i", 0.1696, 0.1282, 0.2366], ["N", "2i", 0.2211, 0.0446, 0.4572], ["N", "2i", 0.2574, 0.9719, 0.5658], ["H", "2i", 0.1333, 0.3962, 0.508], ["H", "2i", 0.1275, 0.3251, 0.9714], ["H", "2i", 0.1366, 0.5282, 0.1071], ["H", "2i", 0.1476, 0.0689, 0.066], ["H", "2i", 0.131, 0.2462, 0.6179], ["H", "2i", 0.163, 0.4683, 0.3242], ["H", "2i", 0.242, 0.8825, 0.792], ["H", "2i", 0.2455, 0.1248, 0.8542], ["H", "2i", 0.3517, 0.2921, 0.5536], ["H", "2i", 0.3201, 0.704, 0.965], ["H", "2i", 0.3808, 0.5452, 0.5502], ["H", "2i", 0.3893, 0.0475, 0.6774], ["H", "2i", 0.4407, -0.012, 0.8971], ["H", "2i", 0.4345, 0.4431, 0.93], ["H", "2i", 0.469, 0.1754, 0.8899], ["H", "2i", 0.4661, 0.3627, 0.7229], ["Cu", "2i", 0.2112, 0.9293, 0.322], ["C", "2i", 0.1408, 0.3037, 0.0677], ["C", "2i", 0.1439, 0.4151, 0.1426], ["C", "2i", 0.1532, 0.1609, 0.119], ["C", "2i", 0.1588, 0.3816, 0.2658], ["C", "2i", 0.1734, 0.236, 0.3113], ["C", "2i", 0.2028, 0.2864, 0.5344], ["C", "2i", 0.1982, 0.186, 0.4385], ["C", "2i", 0.2683, 0.8278, 0.5537], ["C", "2i", 0.2961, 0.7698, 0.777], ["C", "2i", 0.3135, 0.7251, 0.6598], ["C", "2i", 0.3387, 0.6685, 0.874], ["C", "2i", 0.372, 0.5777, 0.6415], ["C", "2i", 0.4017, 0.095, 0.8481], ["C", "2i", 0.4, 0.5222, 0.8544], ["C", "2i", 0.4166, 0.4764, 0.738], ["O", "2i", 0.2442, 0.7742, 0.455], ["O", "2i", 0.4716, 0.0953, 0.7254], ["Cl", "2i", 0.1313, 0.7975, 0.18]], "relaxed_in": "r²SCAN+rVV10", "starting_structure": "a measured one from the Crystallography Open Database"}, "values": {"filled_shells": {"N 2p": {"electrons_per_atom": 3.4, "centre_eV": -4.93, "lower_mark_eV": -9.1, "upper_mark_eV": -0.9}, "H 1s": {"electrons_per_atom": 0.6, "centre_eV": -5.79, "lower_mark_eV": -9.4, "upper_mark_eV": -3.2}, "Cu 3d": {"electrons_per_atom": 9.3, "centre_eV": -2.18, "lower_mark_eV": -4.3, "upper_mark_eV": -0.6}, "C 2p": {"electrons_per_atom": 2.7, "centre_eV": -5.28, "lower_mark_eV": -9.4, "upper_mark_eV": -1.8}, "O 2p": {"electrons_per_atom": 4.6, "centre_eV": -4.17, "lower_mark_eV": -7.8, "upper_mark_eV": -1.1}, "Cl 3p": {"electrons_per_atom": 5.7, "centre_eV": -1.86, "lower_mark_eV": -3.4, "upper_mark_eV": -0.9}}, "shares_within_0.3_eV_of_the_valence_band_top_percent": {"Cu 3d": 31, "N 2p": 25, "O 2p": 13, "C 2p": 12, "Cl 3p": 9, "H 1s": 2, "the rest": 8}, "shares_within_0.3_eV_of_the_conduction_band_bottom_percent": {"Cu 3d": 48, "N 2p": 17, "C 2p": 12, "O 2p": 7, "Cl 3p": 7, "H 1s": 1, "the rest": 8}, "shares_of_the_highest_filled_state_percent": {"Cu 3d": 29, "N 2p": 28, "Cl 3p": 14, "O 2p": 10, "C 2p": 7, "H 1s": 1, "the rest": 11}, "shares_of_the_lowest_empty_state_percent": {"Cu 3d": 55, "N 2p": 16, "O 2p": 7, "Cl 3p": 7, "C 2p": 5, "H 1s": 1, "the rest": 9}, "other_spins_edge_below_the_valence_band_top_eV": 0.2, "other_spins_edge_above_the_conduction_band_bottom_eV": 0.28, "top_and_bottom_have_opposite_spins": true}, "ground_state": {"method": "r²SCAN+rVV10", "program": "our DFT code", "energy_above_hull_meV_per_atom": 223, "magnetic_order": "ferromagnetic", "kind_of_order_is_decided_in_this_method": false}, "notes_on_the_results": {"notes": ["The remaining notes are on the crystal's structure and ground state.", "The magnetic order is undecided, since the lowest states are too close to rank with confidence."]}, "run_times": {"this_property": ["Our DFT code, r²SCAN+rVV10 single point with density of states (76 atoms, 36 k-points, 240-point k-mesh for the density of states, spin-polarised): 7.8 min on 16 vCPUs (Intel Xeon)."]}}